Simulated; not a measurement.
{"material": "amorphous SiO₂/largely crystalline HfO₂ with an oxide layer of 50% Gd and 50% Sc, at 3.6×10¹⁴ cations/cm²", "family": "thinner and thicker dipole layers between amorphous silica and largely crystalline hafnia", "design": {"dopant": "Gd", "codopant": "Sc", "share": 50, "cations": 4}, "added_cations_1e14_per_cm2": {"Gd": 1.81, "Sc": 1.81}, "method": "Learned potentials made this structure. NEP89 quenched the two films, and PET-MAD relaxed them, and then, with every mass set to 25 u, melted the middle of the stack at 5000 K, held it at 3200 K for 4.5 ps, cooled it to 1400 K in 9 ps and then to 100 K, and relaxed it. r²SCAN in VASP at 420 eV (PAW, Γ point, dipole correction) then relaxed it for up to 12 steps, towards 0.12 eV/Å. Atoms tagged 0 stayed where the potentials put them, and those tagged 2 moved as one body. A threshold shift is the vacuum step of a blank, which is the same stack with a layer of HfO₂, less this stack's. The learned potential is poor for open 4f shells, so it melted Y in place of Gd, and only the DFT relaxation tells the two apart. There Gd is trivalent, with its 4f electrons held in the core, so their levels are left out of the gap. Our DFT code has no PAW file of Eu, Gd or Yb with 4f in the core, so VASP calculated these cells. The undoped ones are our DFT code's. The blank's layer has as many cations as this one. What HSE06 adds to the blank is taken from a blank with eight. No cell was tested for whether bonds still join the silica to the hafnia.", "check_against_measurements": "At this dose the method failed its check. With La, Al and Y, mean shifts from the blank were 0.165 V off, where predicting no shift gives 0.166, though the three came out in the measured order. From the stack with no layer, which wasn't the check's zero, they were 0.05 V off. The measured values were interpolated or scaled from other doses, and the other elements and quantities are unchecked at this one. Measured with Gd alone, in other stacks: about −0.35 V from a cap of unknown dose, though +0.11 V without the gate's silicon overlayer (Caraveo-Frescas et al., Applied Physics Letters, 2012). Measured with Sc alone, in other stacks: −0.05 V for a whole film of its oxide, with fixed charge taken out (Adachi et al., ECS Transactions 11(4), 157, 2007).", "limits": "There is no silicon channel, gate metal or fixed charge, and the layer was put at the interface by hand. The potentials have no explicit long-range electrostatics. PET-MAD's energies favour large dipoles more than r²SCAN's do, so it probably exaggerates differences between layers. The slab's free faces can set its gap. The melt's height is fixed by an assumed volume for each oxide, which the added thickness mostly repeats.", "note": "This is one small glass. Its step scatters from glass to glass by 0.6 to 1.2 V, depending on the layer, so only the mean of many is a prediction. A state's shares are of its weight inside VASP's PAW spheres, and another division would give other shares.", "zero_of_the_shifts": "The blank only adds HfO₂ to HfO₂, which should shift nothing, yet its vacuum step lies 0.21 ± 0.05 V from that of the stack with no layer, for an unknown cause. So the zero of these shifts is unsure by about that much, and those from the blank were mostly more negative than the measured ones. This layer's mean shift is negative from the blank and positive from the stack with no layer, so the calculation doesn't show which way it moves a threshold.", "threshold_shift_of_all_cells_V": {"mean": -0.132, "standard_error": 0.083, "cells": 128, "mean_from_the_stack_with_no_layer": 0.081}, "r2SCAN": {"vacuum_step_hafnia_less_silica_eV": -1.041, "slab_gap_eV": 4.372, "highest_filled_state_shares": {"Si": 0.0, "O": 0.94, "Hf": 0.05, "Sc": 0.0, "Gd": 0.0}, "lowest_empty_state_shares": {"Si": 0.0, "O": 0.14, "Hf": 0.69, "Sc": 0.05, "Gd": 0.11}, "threshold_shift_V": -0.191, "largest_force_left_eV_per_angstrom": 0.159, "dopants": {"Gd": {"effective_coordination_number": 6.12, "oxygen_bond_angstrom": 2.387, "share_of_its_oxygens_on_Si": 0.36, "share_of_its_oxygens_on_Hf": 1.0}, "Sc": {"effective_coordination_number": 4.43, "oxygen_bond_angstrom": 2.06, "share_of_its_oxygens_on_Si": 0.6, "share_of_its_oxygens_on_Hf": 0.8}}, "Si_O_Si_bridges": 40, "oxygens_on_one_Si": 16, "O_O_bonds": 0}, "structure_from_the_learned_potentials": {"cell_angstrom": [10.5, 10.5, 28.0], "elements": "Si Si O O Si O Si O Si Si O O O O O O Si O O Si O O Si O O O O O Si O O O O Si O O Si Si O O Si O Si Si O O Si Si O O O O O O Si O O O O O O O Si O O Si O Si Si O O Si O O O Hf Hf O Hf Hf O Hf Hf O O O O O O Hf O O O O O O O O O Hf Hf O O O Hf Hf O O O Hf O O O O Hf O Hf O O Hf Hf O Hf Hf Hf Hf O O O O O Hf O Hf O O O O O Hf O O O Hf O O Sc O Sc O O O Gd Gd", "tags": "1010111100011110001000011011000000011001111000111010100111000110000100011122122211121221221112212221211211121222212111221211212111222211212111221111111111", "positions_angstrom": [[10.405, 3.535, 11.975], [3.743, 7.962, 6.293], [9.74, 5.474, 13.985], [6.683, 7.696, 8.188], [8.365, 4.882, 13.344], [1.324, 7.879, 9.619], [6.239, 6.784, 12.25], [2.716, 5.628, 9.326], [7.82, 4.75, 7.346], [2.595, 2.684, 7.622], [5.491, 1.182, 6.459], [5.462, 3.125, 12.579], [4.272, 0.026, 13.004], [4.242, 2.196, 14.798], [2.164, 0.864, 14.535], [7.615, 5.301, 8.864], [2.109, 6.927, 8.602], [10.08, 1.79, 8.458], [6.13, 6.671, 10.639], [6.416, 6.373, 9.072], [4.412, 10.348, 8.421], [3.906, 3.559, 7.941], [4.159, 0.345, 6.885], [6.836, 0.123, 13.295], [2.302, 8.726, 15.683], [9.396, 4.462, 7.182], [5.291, 5.877, 13.176], [4.3, 1.529, 10.521], [6.806, 7.455, 6.576], [1.114, 6.364, 7.47], [6.284, 1.548, 8.956], [2.072, 2.208, 9.058], [2.573, 7.153, 5.44], [4.028, 4.717, 9.062], [5.128, 5.672, 8.409], [0.235, 2.287, 10.97], [10.427, 8.752, 9.582], [6.64, 1.864, 7.39], [7.368, 5.939, 6.32], [0.397, 5.007, 11.563], [8.144, 3.574, 15.833], [8.768, 3.694, 12.307], [5.695, 9.897, 12.426], [9.496, 8.738, 6.648], [3.752, 9.564, 5.993], [1.523, 3.654, 6.949], [3.45, 1.288, 13.621], [0.658, 1.482, 9.607], [4.29, 4.114, 10.531], [0.493, 5.216, 5.253], [7.799, 6.241, 12.588], [6.892, 3.44, 7.113], [5.801, 10.044, 10.795], [9.544, 8.254, 8.209], [1.056, 6.641, 5.878], [9.628, 8.232, 10.865], [5.889, 8.302, 12.696], [0.498, 10.332, 9.722], [3.296, 7.754, 7.857], [2.926, 1.389, 6.731], [8.011, 1.134, 6.993], [8.506, 2.102, 15.22], [4.335, 2.812, 11.476], [10.473, 7.84, 5.695], [5.292, 7.533, 5.96], [9.605, 1.288, 6.964], [10.063, 10.273, 6.583], [5.22, 0.551, 9.656], [0.107, 3.94, 6.245], [7.954, 8.522, 6.106], [10.096, 2.412, 5.856], [2.888, 9.523, 16.992], [0.582, 7.721, 13.611], [6.094, 9.117, 18.977], [1.938, 3.994, 20.93], [8.658, 0.493, 22.312], [7.07, 0.55, 18.54], [4.657, 7.499, 20.737], [3.411, 0.495, 22.322], [6.072, 2.244, 21.212], [4.145, 10.474, 16.598], [8.02, 0.124, 14.836], [1.915, 4.3, 18.141], [9.909, 3.997, 20.726], [0.685, 2.613, 18.865], [9.908, 0.496, 20.73], [4.707, 2.248, 22.688], [1.589, 5.513, 16.591], [4.657, 0.499, 20.734], [0.825, 5.745, 21.212], [0.073, 7.758, 16.722], [8.426, 8.673, 15.358], [9.848, 10.481, 13.945], [9.906, 7.496, 20.727], [1.938, 7.497, 20.932], [5.6, 7.478, 16.814], [9.956, 2.248, 22.686], [7.516, 9.246, 22.736], [7.515, 5.741, 22.741], [3.092, 1.694, 16.466], [6.072, 9.245, 21.214], [9.583, 4.161, 16.349], [6.041, 2.254, 19.009], [2.265, 2.245, 22.747], [10.096, 7.523, 18.569], [7.444, 8.346, 17.093], [4.926, 4.675, 16.101], [2.266, 9.246, 22.746], [7.396, 4.364, 14.566], [3.41, 7.495, 22.324], [7.187, 0.495, 20.92], [4.657, 4.003, 20.736], [1.937, 0.495, 20.934], [0.484, 3.117, 13.504], [0.824, 2.245, 21.215], [3.544, 2.994, 17.921], [4.857, 7.408, 18.69], [3.609, 5.598, 18.231], [9.956, 9.241, 22.686], [8.661, 7.492, 22.313], [4.728, 4.236, 14.147], [7.514, 2.243, 22.735], [10.408, 0.44, 18.358], [0.219, 8.859, 15.122], [0.824, 9.244, 21.215], [0.878, 4.621, 14.93], [7.188, 3.995, 20.922], [3.064, 2.41, 12.484], [6.004, 5.7, 19.099], [7.221, 3.71, 17.163], [7.184, 7.493, 20.928], [3.41, 3.995, 22.323], [9.956, 5.742, 22.683], [8.66, 3.992, 22.311], [1.453, 2.96, 16.126], [0.52, 5.623, 19.029], [4.707, 5.746, 22.698], [10.21, 0.249, 16.378], [2.264, 5.746, 22.743], [5.33, 4.09, 18.079], [3.204, 8.296, 18.001], [8.697, 9.509, 18.385], [4.709, 9.248, 22.692], [6.07, 5.743, 21.219], [8.718, 1.684, 18.512], [6.97, 0.002, 16.634], [10.193, 6.833, 12.146], [8.322, 6.832, 18.022], [0.217, 1.534, 14.827], [0.641, 9.212, 19.146], [2.833, 5.029, 14.348], [1.947, 0.288, 17.537], [3.432, 6.557, 16.044], [9.117, 3.842, 18.635]]}, "structure_after_r2SCAN": {"cell_angstrom": [10.5, 10.5, 28.0], "elements": "Si Si O O Si O Si O Si Si O O O O O O Si O O Si O O Si O O O O O Si O O O O Si O O Si Si O O Si O Si Si O O Si Si O O O O O O Si O O O O O O O Si O O Si O Si Si O O Si O O O Hf Hf O Hf Hf O Hf Hf O O O O O O Hf O O O O O O O O O Hf Hf O O O Hf Hf O O O Hf O O O O Hf O Hf O O Hf Hf O Hf Hf Hf Hf O O O O O Hf O Hf O O O O O Hf O O O Hf O O Sc O Sc O O O Gd Gd", "tags": "1010111100011110001000011011000000011001111000111010100111000110000100011122122211121221221112212221211211121222212111221211212111222211212111221111111111", "positions_angstrom": [[10.614, 3.561, 11.808], [3.743, 7.962, 6.293], [10.05, 5.639, 13.65], [6.683, 7.696, 8.188], [8.63, 5.014, 13.11], [1.273, 7.779, 9.689], [6.326, 6.774, 12.224], [2.735, 5.643, 9.336], [7.82, 4.75, 7.346], [2.595, 2.684, 7.622], [5.491, 1.182, 6.459], [5.754, 3.098, 12.373], [4.486, -0.007, 12.9], [4.543, 2.088, 14.7], [2.389, 0.826, 14.416], [7.615, 5.301, 8.864], [2.109, 6.927, 8.602], [10.08, 1.79, 8.458], [6.083, 6.668, 10.622], [6.416, 6.373, 9.072], [4.412, 10.348, 8.421], [3.906, 3.559, 7.941], [4.159, 0.345, 6.885], [7.103, 0.122, 13.034], [2.706, 8.724, 15.363], [9.396, 4.462, 7.182], [5.399, 5.901, 13.217], [4.325, 1.463, 10.51], [6.806, 7.455, 6.576], [1.114, 6.364, 7.47], [6.284, 1.548, 8.956], [2.072, 2.208, 9.058], [2.573, 7.153, 5.44], [4.028, 4.717, 9.062], [5.128, 5.672, 8.409], [0.315, 2.185, 10.954], [10.412, 8.759, 9.573], [6.64, 1.864, 7.39], [7.368, 5.939, 6.32], [0.704, 4.952, 11.277], [8.45, 3.539, 15.518], [9.0, 3.816, 12.077], [5.891, 9.864, 12.316], [9.496, 8.738, 6.648], [3.752, 9.564, 5.993], [1.523, 3.654, 6.949], [3.695, 1.234, 13.55], [0.688, 1.442, 9.57], [4.347, 4.093, 10.496], [0.493, 5.216, 5.253], [7.874, 6.271, 12.429], [6.892, 3.44, 7.113], [5.901, 9.966, 10.681], [9.544, 8.254, 8.209], [1.056, 6.641, 5.878], [9.645, 8.292, 10.889], [6.026, 8.297, 12.681], [0.574, 10.289, 9.613], [3.296, 7.754, 7.857], [2.926, 1.389, 6.731], [8.011, 1.134, 6.993], [8.751, 2.063, 14.9], [4.524, 2.782, 11.388], [10.473, 7.84, 5.695], [5.292, 7.533, 5.96], [9.605, 1.288, 6.964], [10.063, 10.273, 6.583], [5.256, 0.508, 9.632], [0.107, 3.94, 6.245], [7.954, 8.522, 6.106], [10.096, 2.412, 5.856], [3.267, 9.46, 16.718], [1.089, 7.765, 13.311], [6.5, 9.019, 18.626], [2.377, 3.913, 20.552], [9.097, 0.412, 21.934], [7.43, 0.448, 18.185], [5.095, 7.418, 20.358], [3.85, 0.414, 21.943], [6.511, 2.164, 20.833], [4.501, 10.456, 16.389], [8.362, 0.079, 14.507], [2.34, 4.318, 17.755], [10.348, 3.916, 20.347], [1.056, 2.459, 18.553], [10.346, 0.415, 20.351], [5.146, 2.168, 22.31], [1.984, 5.622, 16.277], [5.096, 0.418, 20.355], [1.264, 5.664, 20.833], [0.433, 7.826, 16.357], [8.824, 8.655, 14.982], [10.207, 10.537, 13.656], [10.345, 7.416, 20.348], [2.376, 7.416, 20.553], [6.039, 7.404, 16.457], [10.394, 2.167, 22.308], [7.954, 9.165, 22.357], [7.953, 5.66, 22.362], [3.373, 1.643, 16.353], [6.511, 9.164, 20.835], [9.953, 4.058, 15.963], [6.436, 2.167, 18.666], [2.703, 2.165, 22.369], [10.513, 7.446, 18.192], [7.882, 8.272, 16.721], [5.205, 4.518, 15.831], [2.704, 9.165, 22.368], [7.744, 4.432, 14.346], [3.848, 7.415, 21.945], [7.626, 0.414, 20.542], [5.096, 3.922, 20.358], [2.376, 0.415, 20.555], [0.703, 3.206, 13.336], [1.263, 2.164, 20.837], [3.905, 2.927, 17.749], [5.276, 7.316, 18.318], [4.021, 5.534, 17.918], [10.395, 9.161, 22.308], [9.1, 7.411, 21.934], [4.867, 4.094, 13.931], [7.952, 2.162, 22.356], [10.754, 0.363, 18.081], [0.646, 8.941, 14.784], [1.262, 9.164, 20.836], [1.143, 4.724, 14.696], [7.626, 3.914, 20.543], [3.341, 2.484, 12.524], [6.427, 5.632, 18.744], [7.575, 3.664, 16.87], [7.622, 7.412, 20.55], [3.848, 3.914, 21.944], [10.395, 5.662, 22.305], [9.099, 3.912, 21.932], [1.88, 3.068, 15.937], [0.925, 5.553, 18.668], [5.146, 5.665, 22.319], [10.527, 0.25, 16.097], [2.703, 5.665, 22.364], [5.687, 4.003, 17.808], [3.612, 8.184, 17.646], [9.069, 9.421, 18.061], [5.148, 9.167, 22.314], [6.509, 5.662, 20.841], [9.062, 1.588, 18.177], [7.35, -0.1, 16.29], [10.731, 6.867, 11.836], [8.766, 6.74, 17.612], [0.462, 1.614, 14.636], [1.031, 9.116, 18.8], [3.052, 4.972, 14.041], [2.271, 0.174, 17.275], [3.874, 6.611, 15.583], [9.488, 3.75, 18.312]]}, "run_times": ["melt and quench of 2 cells with the learned potential PET-MAD, 64 runs (154 atoms): 2,725 to 5,747 s each on 4 vCPUs (AMD EPYC, Intel Xeon).", "r²SCAN relaxation in VASP, 128 runs (154 atoms): 889 to 4,118 s each on 16 vCPUs (AMD EPYC, Intel Xeon).", "HSE06 single point in VASP, 4 runs (154 atoms): 1,072 to 1,148 s each on 16 vCPUs (AMD EPYC, Intel Xeon)."]}